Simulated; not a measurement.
{"formula": "CaV4O10", "space_group": "Pmm2", "property": "piezoelectric response", "method": {"name": "r²SCAN+U (U = 1 eV on V), from the Berry phases and stresses of strained cells, the Born charges and the vibrations at Γ, at 0 K, with those charges from Berry phases, and with the electronic permittivity in HSE06, in its magnetic order", "program": "dft", "known_error": "In our tests of r²SCAN on three crystals like wurtzite, d₃₃ was 2 to 20% from the measured one, and a soft crystal's coefficients, or those whose electrons' and atoms' parts largely cancel, can be much further off; none of those tests was on a magnet."}, "notes": ["Perturbation theory here doesn't take r²SCAN with spin, so the electronic permittivity, on which k² and g rest in part, is HSE06's. In our tests HSE06's electronic permittivity was 5% below the measured one in MnO, and 7 to 25% below PBEsol+U's in four oxides.", "The coefficients are the independent ones of one domain, in Voigt's notation, with x along a and y in the plane of a and b. e is for a held strain, and d for a free crystal. Both change sign in the inverted crystal.", "The remaining notes are on the crystal's structure and ground state.", "r²SCAN+U can choose the wrong magnetic order, or give one to a crystal that really has none.", "A U can give moments to a compound with one d electron that really has none, as it does the metal SrVO₃, and VO₂, whose ions really pair."], "caution": "The crystal's structure or ground state is in some doubt; see the notes after the results.", "values": {"largest_longitudinal_e_C_per_m2": 0.12, "largest_longitudinal_d_pC_per_N": 3.0, "largest_shear_d_pC_per_N": 7.7, "size_of_hydrostatic_d_pC_per_N": 2.5, "largest_longitudinal_g_mV_m_per_N": 53.7, "largest_thickness_coupling_k2_percent": 0.6, "largest_shear_thickness_coupling_k2_percent": 1.0, "largest_clamped_film_e31f_C_per_m2": 0.2, "largest_harvesting_figure_GPa": 0.43, "e_C_per_m2": {"e15": 0.06, "e24": -0.16, "e31": 0.11, "e32": -0.05, "e33": 0.12}, "d_pC_per_N": {"d15": 1.7, "d24": -7.7, "d31": 0.6, "d32": -1.1, "d33": 3.0}, "elastic_constants_GPa": {"C11": 200, "C12": 96.4, "C13": 31.4, "C22": 172, "C23": 26.5, "C33": 42.9, "C44": 20.7, "C55": 31.7, "C66": 63.5}}, "structure": {"cell": {"a": 3.578, "b": 11.289, "c": 4.816}, "sites": [["Ca", "1a", 0, 0, 0], ["V", "2g", 0, 0.3492, 0.2222], ["V", "2h", 0.5, 0.1552, 0.462], ["O", "1b", 0, 0.5, 0.3279], ["O", "1c", 0.5, 0, 0.3097], ["O", "2g", 0, 0.1768, 0.3204], ["O", "2g", 0, 0.3504, 0.8956], ["O", "2h", 0.5, 0.1274, 0.7976], ["O", "2h", 0.5, 0.3217, 0.3344]], "relaxed_in": "r²SCAN+U (U = 1 eV on V)", "starting_structure": "a calculated one from the Alexandria database"}, "ground_state": {"method": "r²SCAN+U", "program": "dft", "energy_above_hull_meV_per_atom": 39, "magnetic_order": "antiferromagnetic"}, "notes_on_the_results": {"notes": ["The longitudinal e is largest in size along (x, y, z) = (0.00, 0.86, 0.50), at −0.12 C/m². Of that, −0.09 comes from the electrons with the atoms held, and −0.03 from the atoms' shifts.", "A plate's most nearly longitudinal thickness vibration has a coupling k² of up to 0.6%, with the plate's normal along c. Along it, the static permittivity with the cell held is 6.2, and the stiffness against stretching is 43 GPa. A shear thickness vibration's k² is up to 1.0%, with the normal along b. Its motion is along (x, y, z) = (0.00, 0.00, 1.00), with an e of 0.16 C/m² in size and a stiffness at zero field of 20.7 GPa. The static permittivity along that normal is 14.4.", "In a film that its substrate holds in the plane, the transverse coefficient e₃₁,f, which is the charge on its faces for a stretch in the plane, is up to 0.20 C/m² in size, with the film's normal along (x, y, z) = (0.00, 0.74, 0.67). With that normal, e₃₁,f is +0.20 C/m² for a stretch along (x, y, z) = (0.00, −0.67, 0.74), against +0.15 for one across that. Of the +0.20, +0.05 comes from the electrons with the atoms held, and +0.15 from the atoms' shifts, to which the vibration at 935 cm⁻¹ (76% O and 24% V, by kinetic energy) gives +0.28. The harvesting figure e₃₁,f²/ε is up to 0.43 GPa, with the normal along (x, y, z) = (0.00, 0.69, 0.73), where the film's relative permittivity is 10.0.", "In size, the largest longitudinal d is 3.0 pC/N, along c. The largest voltage coefficient g of a plate with electrodes on its faces, which is d over the free crystal's permittivity, both along its normal, is 53.7 mV m/N, along c. The largest shear coefficient of any cut is 7.7 pC/N in size, with the field along b, and the shear in a plane that contains the field. The hydrostatic coefficient, which is the polarisation that an equal pressure on all sides gives, is 2.5 pC/N in size. For a field along the polar axis, in whichever sense gives the larger result, the least of the three principal strain coefficients is −1.1 pC/N.", "For comparison, the crystal was relaxed again and calculated wholly in PBEsol, with a U of 2.4 eV on V. Its volume there is 0.2% smaller. Its gap on the k-mesh is then 0.39 eV. That gives a largest longitudinal e of 0.15 C/m² and d of 3.2 pC/N. That relaxation, and any run in PBEsol with phonons or Berry phases, count in this record's times, but not in its values.", "The remaining notes are on the crystal's structure and ground state.", "Learned potentials relaxed some other structures of this formula and put them higher, and DFT didn't calculate them, so one may still be lower."]}, "run_times": {"this_property": ["r²SCAN+U finite-difference Γ-point phonons with their ground state (30 atoms, 96 k-points, spin-polarised): 31 min on 16 vCPUs (AMD EPYC).", "r²SCAN+U single point with Berry-phase polarisation, 41 runs (30 atoms, spin-polarised): from 96 s to 5.0 min (both of those: 7×7×7 k-mesh) on 16 vCPUs (AMD EPYC), summing to 2.4 h.", "HSE06 single point (30 atoms, 25 k-points, spin-polarised): 8.8 min on 16 vCPUs (AMD EPYC).", "HSE06 DFPT permittivity and Born charges with their ground state (30 atoms, 25 k-points, further k-points of its own for the field's response, spin-polarised): 12 min on 32 vCPUs (AMD EPYC).", "PBEsol+U single point, 2 runs (30 atoms, 24 k-points, spin-polarised): 38 to 39 s each on 4 vCPUs (AMD EPYC).", "PBEsol+U single point, 2 runs (30 atoms, 96 k-points, spin-polarised): 24 to 26 s each on 16 vCPUs (AMD EPYC).", "PBEsol+U search for the lowest filling of the orbitals (30 atoms, 9 k-points, spin-polarised, light settings): 24 s on 4 vCPUs (AMD EPYC).", "PBEsol+U relaxation (30 atoms, 48 k-points, spin-polarised, 6 steps): 36 s on 16 vCPUs (AMD EPYC).", "PBEsol+U single point with band energies, 2 runs (30 atoms, 96 k-points, spin-polarised): 31 s (bands at 8 k-points) and 74 s (bands at 74 k-points) on 16 vCPUs (AMD EPYC).", "PBEsol+U DFPT Γ-point phonons, permittivity and Born charges with their ground state (30 atoms, 96 k-points, further k-points of its own for the field's response, spin-polarised): 12 min on 16 vCPUs (AMD EPYC).", "PBEsol+U single point with Berry-phase polarisation, 7 runs (30 atoms, 8×8×8 k-mesh, spin-polarised): 97 s to 3.2 min each on 16 vCPUs (AMD EPYC), summing to 19 min.", "Together these used 65 vCPU-hours."]}}